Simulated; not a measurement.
{"formula": "CsCaCl3", "space_group": "Pm-3m", "property": "an insulator's band gap by Slater's half-occupation idea, a semilocal stand-in for GW", "method": {"name": "the DFT-1/2 method, starting from the crystal as relaxed in r²SCAN+rVV10", "program": "VASP 6.6.1; Quantum ESPRESSO 7.5 for the free atoms' tabulated potentials", "run_in": "PBEsol-1/2", "in_general": "Ferreira, Marques and Teles's method (2008) adds to PBEsol the change in an atom's potential on losing half an electron, cut off to give the widest gap. It is self-consistent, without spin–orbit coupling. Quantum ESPRESSO's atomic code gives that change in the potential, and VASP the levels. Our own scripts trim the change, add it to the PAW data, choose the shells and radii, and find the band edges.", "caveats": ["Its base functional and its rule for d shells were kept here partly because the alternatives overshot measured gaps further, and this crystal may have been among those compared."]}, "values": {"band_gap_in_PBEsol-1/2_in_eV": 7.69, "excess_of_the_least_direct_gap_over_the_band_gap_in_PBEsol-1/2_in_eV": 0.16}, "structure": {"cell": {"a": 5.367}, "sites": [["Cs", "1a", 0, 0, 0], ["Ca", "1b", 0.5, 0.5, 0.5], ["Cl", "3c", 0, 0.5, 0.5]], "relaxed_in": "r²SCAN+rVV10", "starting_structure": "the ideal cubic perovskite, at the Materials Project's calculated volume"}, "notes_on_the_results": {"notes": ["Band gap in PBEsol-1/2, by VASP, on the structure that r²SCAN+rVV10 gave: 7.69 eV, indirect, from R to Γ. The least direct gap is 7.85 eV, at Γ.", "In plain PBEsol, the valence top's projection on the atoms' orbitals is 100% Cl p. Half an electron was taken from Cl 3p.", "The radius was scanned on a coarser k-mesh, where plain PBEsol gives a gap of 5.34 eV. With Cl 3p's potential cut off at 1.72, 2.02 and 2.36 Å, the gap is 7.61, 7.64 and 7.09 eV, so 1.88 Å was taken, at the peak of a curve through those.", "With the correction, the projection is 100% Cl p at the valence top, and 79% Ca d and 16% Cl d at the conduction bottom.", "Band gap in r²SCAN+rVV10 itself, by our DFT code in the ground state: 6.11 eV, indirect, from R to Γ."]}, "run_times": {"this_calculation": ["VASP, PBEsol-1/2 ground state and band-edge search, with the coarser runs that choose the correction (5 atoms, 54 k-points): 79 s on 16 vCPUs (AMD EPYC)."]}}